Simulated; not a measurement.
{"formula": "BaUSi2O8", "space_group": "Cmcm", "property": "band gap", "method": {"name": "HSE06, without phonons or spin–orbit coupling, but for the values that name the coupling", "program": "dft"}, "notes": ["HSE06's band edges were sought on its k-mesh, at points where the ground state's bands lie at or near their edges, and where its own levels pointed to a narrower gap. So a place that symmetry doesn't fix is usually taken from those bands, and is only rough.", "The change that spin–orbit coupling makes to the gap is from HSE06 made self-consistent with it.", "Coordinates of k are in the reciprocal axes of the conventional cell."], "structure": {"cell": {"a": 5.693, "b": 16.42, "c": 7.656}, "sites": [["Ba", "4c", 0, 0.2901, 0.25], ["U", "4c", 0, 0.6216, 0.25], ["Si", "8f", 0, 0.0957, 0.5409], ["O", "4a", 0, 0, 0], ["O", "4c", 0, 0.5115, 0.25], ["O", "4c", 0, 0.733, 0.25], ["O", "4c", 0, 0.8935, 0.25], ["O", "16h", 0.2307, 0.1405, 0.0365]], "relaxed_in": "r²SCAN", "starting_structure": "a calculated one from the Materials Project"}, "values": {"band_gap_eV": 4.62, "gap_type": "indirect", "valence_top_at": "zone-boundary point k = (0.5, 0.5, 0.5)", "conduction_bottom_at": "Γ", "least_direct_gap_eV": 4.67, "least_direct_gap_at": "near k = (0.5, 0.5, 0.33)", "band_gap_with_spin_orbit_eV": 4.37, "gap_type_with_spin_orbit": "indirect, but nearly direct", "least_direct_gap_with_spin_orbit_eV": 4.39}, "ground_state": {"method": "r²SCAN", "program": "dft", "energy_above_hull_meV_per_atom": 6, "band_gap_eV": 2.73, "band_gap_with_spin_orbit_eV": 2.48, "magnetic_order": "none"}, "notes_on_the_results": {"notes": ["A uranyl group also absorbs light from about 2.5 eV (Skrodzki et al., 2018, Sci. Rep. 8, 11629), by an excitation within the group, which a band gap leaves out."]}, "run_times": {"this_property": ["HSE06 single point with band energies, 2 runs (24 atoms): 80 s (15 k-points, bands at 3 k-points) and 2.7 min (36 k-points, bands at 4 k-points) on 16 vCPUs (AMD EPYC).", "HSE06+SOC single point with band energies (24 atoms, 15 k-points, bands at 3 k-points): 5.5 min on 32 vCPUs (AMD EPYC).", "Together these used 4.0 vCPU-hours."]}}